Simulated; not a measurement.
{"formula": "Ru4Al3B2", "space_group": "P4/mmm", "property": "relaxed structure and formation energy", "method": {"name": "r²SCAN", "program": "dft", "known_error": "On alloys and other crystals with few anions or none in our tests, it missed measured formation enthalpies by 0.05 eV per atom and volumes by 1.5% on average."}, "notes": ["A learned potential took the relaxation's first steps, and DFT finished it. No distortion of lower symmetry was looked for, except any that an order of spins or orbitals brings, so the crystal may be unstable against one.", "The hull is built from a list of measured and predicted phases of these elements, in the same method. Most of those were relaxed by a learned potential and then loosely by DFT, which in a few left the potential's cell as it was.", "In our tests the cohesive energies of 22 transition metals missed by 0.4 eV per atom on average, and a compound carries its elements' errors in proportion.", "The states at the Fermi level are averaged over about 0.1 eV.", "A label such as Ru1 counts that element's sites, in the structure's order.", "The formation energy is relative to hcp Ru, fcc Al and α-rhombohedral B.", "Our list of phases has no other structure of this formula, so none was compared."], "structure": {"cell": {"a": 8.483, "c": 2.926}, "sites": [["Ru", "4j", 0.3239, 0.3239, 0], ["Ru", "4l", 0.2551, 0, 0], ["Al", "1b", 0, 0, 0.5], ["Al", "1d", 0.5, 0.5, 0.5], ["Al", "4o", 0.1536, 0.5, 0.5], ["B", "4k", 0.1941, 0.1941, 0.5]], "relaxed_in": "r²SCAN", "before_relaxation": {"source": "a calculated one from the Materials Project", "space_group": "P4/mmm", "cell": {"a": 8.482, "c": 2.931}, "sites": [["Ru", "4j", 0.3238, 0.3238, 0], ["Ru", "4l", 0.2551, 0, 0], ["Al", "1b", 0, 0, 0.5], ["Al", "1d", 0.5, 0.5, 0.5], ["Al", "4o", 0.1538, 0.5, 0.5], ["B", "4k", 0.1943, 0.1943, 0.5]]}}, "values": {"formation_energy_eV_per_atom": -0.641, "energy_above_hull_meV_per_atom": 0, "cohesive_energy_eV_per_atom": 6.01, "band_gap_eV": 0.0, "states_at_fermi_level_per_eV_per_atom": 0.25, "unenhanced_sommerfeld_coefficient_mJ_per_K2_per_mol_of_atoms": 0.58, "density_g_per_cm3": 7.99, "volume_Å3_per_atom": 11.7, "magnetic_order": "none", "dimensions_of_bonding": 3, "is_polar": false, "nearest_neighbours_Å": {"Ru–B": 2.14, "Al–B": 2.33, "Ru–Al": 2.54}, "neighbours": {"Ru1": "2 B at 2.14 Å (86° apart), 6 Al (4 at 2.54 and 2 at 2.57 Å) and 6 Ru (2 at 2.81, 2 at 2.93 and 2 at 2.99 Å)", "Ru2": "4 B at 2.26 Å, 6 Al (2 at 2.61 and 4 at 2.86 Å) and 6 Ru (2 at 2.81, 2 at 2.93 and 2 at 3.06 Å)", "Al1": "4 B at 2.33 Å, 8 Ru at 2.61 Å and 2 Al at 2.93 Å", "Al2": "8 Ru at 2.57 Å and 6 Al (2 at 2.93 and 4 at 2.94 Å)", "Al3": "8 Ru (4 at 2.54 and 4 at 2.86 Å), 4 Al (1 at 2.61, 2 at 2.93 and 1 at 2.94 Å) and 2 B at 2.62 Å", "B": "6 Ru (2 at 2.14 and 4 at 2.26 Å) and 3 Al (1 at 2.33 and 2 at 2.62 Å)"}, "lowest_mixture_of_other_formulas": [{"formula": "RuAl", "space_group": "Pm-3m", "share_of_atoms": 0.444, "formation_energy_eV_per_atom": -0.712, "structure_is_from": "the Materials Project"}, {"formula": "Ru2B3", "space_group": "P6_3/mmc", "share_of_atoms": 0.37, "formation_energy_eV_per_atom": -0.357, "structure_is_from": "the Materials Project"}, {"formula": "Ru2Al3", "space_group": "I4/mmm", "share_of_atoms": 0.185, "formation_energy_eV_per_atom": -0.766, "structure_is_from": "the Materials Project"}], "energy_above_that_mixture_meV_per_atom": -51}, "notes_on_the_results": {"notes": ["The relaxed crystal is itself among the listed phases, one from the Materials Project, and the Materials Project or the COD lists a sample in its space group.", "No lower state came from starting with parallel spins.", "Its electrons could fill whole bands, but these overlap the next by at least 1.82 eV."]}, "run_times": {"relaxation_and_ground_state": ["r²SCAN single point, 5 runs (18 atoms): from 13 s (144 k-points, light settings) to 81 s (144 k-points, spin-polarised, light settings) on 4 vCPUs, summing to 3.1 min.", "r²SCAN relaxation, 2 runs (18 atoms): 24 s (384 k-points, 4 steps) and 30 s (224 k-points, 5 steps) on 16 vCPUs (AMD EPYC).", "r²SCAN single point with band energies (18 atoms, 224 k-points, bands at 133 k-points): 8 s on 16 vCPUs (AMD EPYC).", "Together these used 29 vCPU-minutes."]}}